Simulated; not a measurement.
{"formula": "Y2CuInTe4", "space_group": "Cmcm", "property": "effective masses", "method": {"name": "r²SCAN+rVV10 without spin–orbit coupling or phonons, as the bare bands' conductivity masses, averaged over each edge's carriers at 300 K", "program": "The DFT code and BoltzTraP2 26.3.1", "known_error": "In our tests against HSE06 with spin–orbit coupling, r²SCAN's mean masses were 8% off for the electrons of 12 semiconductors and 13% off for the holes of nine, which were mostly too light."}, "notes": ["A carrier's mass is the harmonic mean over directions.", "The distance to the next band is the least at one k-point, among the states within 0.1 eV of the edge.", "Spin–orbit coupling on its heavy atoms can change the masses markedly.", "Coordinates of k are in the reciprocal axes of the conventional cell.", "The remaining notes are on the crystal's structure and ground state.", "r²SCAN+rVV10 puts Cu's and Ag's filled d levels too high, so such a compound's gap is typically 0.6 to 1.1 eV too narrow, and can close."], "structure": {"cell": {"a": 4.31, "b": 14.752, "c": 15.129}, "sites": [["Y", "8f", 0, 0.3644, 0.0661], ["Cu", "4c", 0, 0.843, 0.25], ["In", "4c", 0, 0.1135, 0.25], ["Te", "4a", 0, 0, 0], ["Te", "4c", 0, 0.4439, 0.25], ["Te", "8f", 0, 0.2721, 0.6176]], "relaxed_in": "r²SCAN+rVV10", "starting_structure": "a calculated one from the Alexandria database"}, "values": {"electron_mass_mₑ": 0.51, "electron_masses_by_direction_mₑ": {"along a": 0.23, "along b": 0.7, "along c": 14}, "electron_density_of_states_mass_mₑ": 1.1, "effective_density_of_conduction_states_at_300_K_per_cm3": 2.8e+19, "conduction_bottom_at": "zone-boundary point k = (0, 1, 0)", "distance_to_the_next_conduction_band_eV": 0.0, "hole_mass_mₑ": 0.56, "hole_masses_by_direction_mₑ": {"along b": 0.35, "along a": 0.53, "along c": 1.8}, "hole_density_of_states_mass_mₑ": 0.62, "effective_density_of_valence_states_at_300_K_per_cm3": 1.2e+19, "valence_top_at": "Γ", "distance_to_the_next_valence_band_eV": 0.03}, "ground_state": {"method": "r²SCAN+rVV10", "program": "dft", "energy_above_hull_meV_per_atom": 62, "magnetic_order": "none"}, "run_times": {"this_property": ["r²SCAN+rVV10 single point with band energies, 6 runs (16 atoms, 54 k-points): from 12 s (bands at 40 k-points) to 57 s (bands at 320 k-points) on 16 vCPUs (AMD EPYC), summing to 3.7 min.", "BoltzTraP2, band interpolation and Boltzmann transport (16 atoms, 5 bands, 580 irreducible k-points): 17 s on 4 vCPUs (Intel Xeon).", "Together these used 61 vCPU-minutes."]}}